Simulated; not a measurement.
{"series": "The intrinsic stacking fault on (1 1 1) in fcc Ag, by biaxial strain", "what_changes": "the biaxial strain", "about": "These values are gathered from the members' own records, and the series may have further members that aren't given here. A pair of members is compared in the methods that have both. The methods disagree on it if two put it in opposite orders, each by more than any stated margin, and it's otherwise too close to tell if one is within that margin. Signs are counted likewise. A percentage is null where the mean size is within the margin. Agreement between methods doesn't show that they're right.", "quantities": [{"quantity": "the fault's energy, in mJ/m²", "methods_and_checks": [{"for": ["−2% of biaxial strain", "+2% of biaxial strain"], "about": "r²SCAN relaxed a member in the DFT code, with plane waves and PAW, and any other functional is a single point on that structure, scaled to its own volume but for HSE06 and TASK. The strain lies in the fault's plane, and the crystal is free along the normal. Against measured intrinsic faults in eight fcc metals, three of them from compilations, the median error was 7% (11 mJ/m²) in r²SCAN, 9% in PBEsol and 21% in RPBE. Other stackings weren't checked, nor any hcp metal but Co. The effect of strain or of carriers hasn't been checked against measurements."}, {"for": ["none"], "about": "r²SCAN relaxed a member in the DFT code, with plane waves and PAW, and any other functional is a single point on that structure, scaled to its own volume but for HSE06 and TASK. Against measured intrinsic faults in eight fcc metals, three of them from compilations, the median error was 7% (11 mJ/m²) in r²SCAN, 9% in PBEsol and 21% in RPBE. Other stackings weren't checked, nor any hcp metal but Co."}], "members": [{"member": "−2% of biaxial strain", "r2SCAN": 14.3, "PBEsol": 19.6, "RPBE": 9.5, "LDA": 21.8}, {"member": "none", "r2SCAN": 18.7, "PBEsol": 25.1, "RPBE": 12.7, "LDA": 28.9}, {"member": "+2% of biaxial strain", "r2SCAN": 23.8, "PBEsol": 32.2, "RPBE": 16.1, "LDA": 38.2}], "agreement": {"margin": 2.0, "all methods": {"on_each_member's_sign": {"agree": 3, "disagree": 0}, "on_each_pair's_order": {"agree": 3, "disagree": 0}}, "PBEsol against r2SCAN": {"on_each_member's_sign": {"agree": 3, "disagree": 0}, "on_each_pair's_order": {"agree": 3, "disagree": 0}, "mean_difference": 6.7, "mean_absolute_difference_as_percent_of_the_mean_size": 35.4, "mean_absolute_difference_in_changes_between_members_as_percent_of_their_mean_size": 32.6}, "RPBE against r2SCAN": {"on_each_member's_sign": {"agree": 3, "disagree": 0}, "on_each_pair's_order": {"agree": 3, "disagree": 0}, "mean_difference": -6.17, "mean_absolute_difference_as_percent_of_the_mean_size": 32.6, "mean_absolute_difference_in_changes_between_members_as_percent_of_their_mean_size": 30.5}, "LDA against r2SCAN": {"on_each_member's_sign": {"agree": 3, "disagree": 0}, "on_each_pair's_order": {"agree": 3, "disagree": 0}, "mean_difference": 10.7, "mean_absolute_difference_as_percent_of_the_mean_size": 56.5, "mean_absolute_difference_in_changes_between_members_as_percent_of_their_mean_size": 72.6}}}]}